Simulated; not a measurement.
{"formula": "Co4Ta2O9", "space_group": "P-3c1", "property": "effective masses", "method": {"name": "r²SCAN+U without spin–orbit coupling or phonons, as the bare bands' conductivity masses, averaged over each edge's carriers at 300 K", "program": "The DFT code and BoltzTraP2 26.3.1"}, "notes": ["A carrier's mass is the harmonic mean over directions.", "The distance to the next band is the least at one k-point, among the states within 0.1 eV of the edge.", "The moments are held in their order, which a real crystal may have lost at 300 K. Another order, even of nearly the same energy, can halve or double a heavy mass.", "These masses can depend strongly on the U, and with the same U two codes differed by a quarter in one of our tests. Real carriers in such a crystal may hop as small polarons, which are left out.", "Coordinates of k are in the reciprocal axes of the conventional cell.", "The remaining notes are on the crystal's structure and ground state.", "In our tests on oxides, the gap in r²SCAN with a U missed measured ones by 0.5 eV on average, and was about as often too wide as too narrow.", "r²SCAN+U can choose the wrong magnetic order, or give one to a crystal that really has none."], "caution": "Some of these results are doubtful; see the notes after them.", "structure": {"cell": {"a": 5.184, "c": 14.118}, "sites": [["Co", "4d", "1/3", "2/3", 0.0159], ["Co", "4d", "1/3", "2/3", 0.3069], ["Ta", "4c", 0, 0, 0.1423], ["O", "6f", 0.2862, 0, 0.25], ["O", "12g", 0.0234, 0.3419, 0.9156]], "relaxed_in": "r²SCAN+U (U = 2.3 eV on Co)", "starting_structure": "a calculated one from the Materials Project"}, "values": {"electron_mass_mₑ": 13, "electron_masses_by_direction_mₑ": {"in the ab plane": 11, "along c": 20}, "electron_density_of_states_mass_mₑ": 20, "effective_density_of_conduction_states_at_300_K_per_cm3": 2.3e+21, "conduction_bottom_at": "near k = (0.47, 0.06, 0)", "distance_to_the_next_conduction_band_of_its_spin_eV": 0.0, "hole_mass_mₑ": 22, "hole_masses_by_direction_mₑ": {"in the ab plane": 18, "along c": 41}, "hole_density_of_states_mass_mₑ": 23, "effective_density_of_valence_states_at_300_K_per_cm3": 2.7e+21, "valence_top_at": "near k = (0.47, 0.06, 0)", "distance_to_the_next_valence_band_of_its_spin_eV": 0.0}, "ground_state": {"method": "r²SCAN+U", "program": "dft", "energy_above_hull_meV_per_atom": 3, "magnetic_order": "antiferromagnetic", "kind_of_order_is_decided_in_this_method": false}, "notes_on_the_results": {"notes": ["The remaining notes are on the crystal's structure and ground state.", "The magnetic order is undecided, since the lowest states are too close to rank with confidence.", "The gap depends on the order: in r²SCAN+U and on the same k-points, another state, with a net moment of 3.0 μB per formula unit, has a gap that is 0.10 eV narrower."], "on_the_method": {"known_error": "We have no test on magnets or on bands as narrow as its electrons' and holes', whose masses depend strongly on the functional and the U, and whose real carriers often hop as small polarons."}}, "run_times": {"this_property": ["r²SCAN+U single point with band energies, 6 runs (30 atoms, 144 k-points, spin-polarised): from 22 s (bands at 1 k-point) to 4.4 min (bands at 320 k-points) on 16 vCPUs (AMD EPYC), summing to 11 min.", "BoltzTraP2, band interpolation and Boltzmann transport (30 atoms, 16 bands, 87 irreducible k-points): 5 s on 4 vCPUs (AMD EPYC).", "Together these used 3.0 vCPU-hours."]}}